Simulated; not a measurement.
{"formula": "Zn3InSb3", "space_group": "R-3", "property": "electric field gradients and quadrupole couplings", "method": {"name": "r²SCAN+rVV10", "program": "dft", "known_error": "In our tests on 74 crystals, 83 quadrupole couplings of various elements lay typically 10% from the measured ones, and within 25% four times in five, though small ones can be far off."}, "notes": ["The gradients are for atoms at rest. Vzz is the tensor's principal value of largest size. A coupling is the size of eQVzz/h, for the isotope's tabulated quadrupole moment Q (Stone, IAEA, INDC(NDS)-0833, 2021).", "Spin–orbit coupling is left out, which can move the gradients at and beside In and Sb. In our tests it moved some heavy elements' by next to nothing, and Bi's in Bi₂Se₃ by over half."], "caution": "Some of these results are doubtful; see the notes after them.", "structure": {"cell": {"a": 7.374, "c": 22.374}, "sites": [["Zn", "18f", 0.0047, 0.327, 0.4643], ["In", "6c", 0, 0, 0.3356], ["Sb", "18f", 0.0034, 0.3429, 0.5858]], "relaxed_in": "r²SCAN+rVV10", "starting_structure": "a calculated one from the Alexandria database"}, "values": {"sites": {"Zn": {"Vzz_1e21_V_per_m2": -1.69, "asymmetry": 0.61, "isotope": "67Zn", "quadrupole_coupling_size_MHz": 4.99, "highest_NQR_line_MHz": 1.41}, "In": {"Vzz_1e21_V_per_m2": 0.19, "asymmetry": 0.0, "isotope": "115In", "quadrupole_coupling_size_MHz": 3.58, "highest_NQR_line_MHz": 0.597}, "Sb": {"Vzz_1e21_V_per_m2": -2.65, "asymmetry": 0.81, "Vzz_axis": "at 16° to its shortest bond (to Zn)", "isotope": "121Sb", "quadrupole_coupling_size_MHz": 34.8, "highest_NQR_line_MHz": 9.5}}}, "ground_state": {"method": "r²SCAN+rVV10", "program": "dft", "energy_above_hull_meV_per_atom": 91, "magnetic_order": "none"}, "notes_on_the_results": {"notes": ["At Sb, a coarser mesh of k-points changes the gradient by 8%.", "By Löwdin's projections, Sb's p orbital along the axis of Vzz holds 1.39 electrons, and the two across it 1.33 each on average. These counts move charge from anions to cations, so they compare only between sites with like neighbours, and to about 0.03 electron. In our tests an imbalance of under 0.2 electron followed the gradient poorly.", "At Zn and In, a coarser mesh of k-points may change the gradient by up to a quarter, or by 0.04 × 10²¹ V/m² where it is small.", "Where the asymmetry is near 1, Vzz's sign and axis say little."]}, "run_times": {"this_property": ["r²SCAN+rVV10 single point with electric field gradients, 2 runs (14 atoms): 19 s (320 k-points) and 41 s (648 k-points) on 16 vCPUs (Intel Xeon).", "r²SCAN+rVV10 single point (14 atoms, 320 k-points): 13 s on 16 vCPUs (AMD EPYC).", "Together these used 19 vCPU-minutes."]}}